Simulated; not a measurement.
{"formula": "BiSn4Te7", "space_group": "P-3m1", "property": "relaxed structure and formation energy", "method": {"name": "r²SCAN+rVV10", "program": "our DFT code", "known_error": "On layered crystals in our tests, it missed measured formation enthalpies by 0.08 eV per atom and volumes by 1.9% on average. Its competing phases and elements may have used any of our builds. Put on one zero, their energies agreed within 0.13 meV per atom in nine of ten, but about one magnetic run in fifty ended in another state."}, "notes": ["A learned potential took the relaxation's first steps, and DFT finished it. No distortion of lower symmetry was looked for, except any that an order of spins or orbitals brings, so the crystal may be unstable against one.", "The values with spin–orbit coupling rest on a further run, with no atom moved. All the others leave it out. In our tests on six compounds, our DFT code and VASP differed by 0.01 eV per atom on average in the coupling's effect on the formation energy.", "The hull is built from a list of measured and predicted phases of these elements, in the same method. Most of those were relaxed by a learned potential and then loosely by DFT, which in a few left the potential's cell as it was.", "Without spin–orbit coupling, which lowers free atoms of Tl, Pb, Bi and Po, the cohesive energy is too high.", "The states at the Fermi level are averaged over about 0.1 eV.", "A label such as Sn1 counts that element's sites, in the structure's order.", "The formation energy is relative to rhombohedral Bi, grey Sn and trigonal Te.", "Our list of phases has no other structure of this formula, so none was compared."], "values": {"formation_energy_eV_per_atom": -0.244, "energy_above_hull_meV_per_atom": 9, "cohesive_energy_eV_per_atom": 3.07, "band_gap_eV": 0.0, "states_at_fermi_level_per_eV_per_atom": 0.37, "unenhanced_sommerfeld_coefficient_mJ_per_K2_per_mol_of_atoms": 0.88, "density_g_per_cm3": 6.73, "volume_Å3_per_atom": 32.44, "magnetic_order": "none", "formation_energy_with_spin_orbit_eV_per_atom": -0.226, "band_gap_with_spin_orbit_eV": 0.0, "states_at_fermi_level_with_spin_orbit_per_eV_per_atom": 0.38, "dimensions_of_bonding": 2, "is_polar": false, "nearest_neighbours_Å": {"Sn–Te": 2.96, "Bi–Te": 3.14}, "neighbours": {"Bi": "6 Te at 3.14 Å [BiTe₆ octahedron, angles 86 to 94°]", "Sn1": "6 Te (3 at 2.96 and 3 at 3.30 Å)", "Sn2": "6 Te (3 at 2.97 and 3 at 3.14 Å) [SnTe₆ octahedron, angles 86 to 93°]", "Te1": "6 Sn at 3.14 Å", "Te2 and Te3": "3 Sn at 2.96 to 2.97 Å", "Te4": "3 Bi at 3.14 Å and 3 Sn at 3.30 Å"}, "lowest_mixture_of_other_formulas": [{"formula": "Sn3Te4", "space_group": "R-3m", "share_of_atoms": 0.681, "formation_energy_eV_per_atom": -0.252, "structure_is_from": "Alexandria"}, {"formula": "Bi2SnTe4", "space_group": "R-3m", "share_of_atoms": 0.292, "formation_energy_eV_per_atom": -0.279, "structure_is_from": "the Materials Project"}, {"formula": "Te", "share_of_atoms": 0.028}], "energy_above_that_mixture_meV_per_atom": 9}, "structure": {"cell": {"a": 4.295, "c": 24.372}, "sites": [["Bi", "1a", 0, 0, 0], ["Sn", "2d", "1/3", "2/3", 0.1683], ["Sn", "2d", "1/3", "2/3", 0.4212], ["Te", "1b", 0, 0, 0.5], ["Te", "2c", 0, 0, 0.2344], ["Te", "2d", "1/3", "2/3", 0.6456], ["Te", "2d", "1/3", "2/3", 0.9213]], "relaxed_in": "r²SCAN+rVV10", "before_relaxation": {"source": "a calculated one from the Alexandria database", "space_group": "P-3m1", "cell": {"a": 4.358, "c": 24.383}, "sites": [["Bi", "1a", 0, 0, 0], ["Sn", "2d", "1/3", "2/3", 0.1683], ["Sn", "2d", "1/3", "2/3", 0.4197], ["Te", "1b", 0, 0, 0.5], ["Te", "2c", 0, 0, 0.2351], ["Te", "2d", "1/3", "2/3", 0.6478], ["Te", "2d", "1/3", "2/3", 0.9213]]}}, "notes_on_the_results": {"notes": ["Through its 6 Te, Bi shares edges with 6 Bi and 6 Sn, and corners with 6 Sn. Through its 6 Te, Sn1 shares edges with 3 Bi and 6 Sn, and corners with 3 Bi. Through its 6 Te, Sn2 shares edges with 9 Sn, and corners with 3 Sn (Sn–Te–Sn 180°).", "The strongest bonds, judged by their lengths, form layers, and the shortest contact between those is Te–Te at 3.83 Å.", "The relaxed crystal is itself among the listed phases, one from Alexandria.", "No lower state came from starting with parallel or opposed spins."]}, "run_times": {"relaxation_and_ground_state": ["The learned potential PET-MAD, first guess at the structure, which DFT may not use (12 atoms): 18 s on 4 vCPUs (Intel Xeon).", "Our DFT code, r²SCAN+rVV10 single point, 3 runs (12 atoms): from 14 s (144 k-points, light settings) to 18 s (27 k-points, spin-polarised) on 4 vCPUs (AMD EPYC), summing to 47 s.", "Our DFT code, r²SCAN+rVV10 single point, 7 runs (spin-polarised, light settings): from 9 s (12 atoms, 144 k-points) to 25 s (24 atoms, 72 k-points) on 16 vCPUs (AMD EPYC), summing to 98 s.", "Our DFT code, r²SCAN+rVV10 relaxation, 2 runs (12 atoms): 21 s (288 k-points, 6 steps) and 22 s (144 k-points, 9 steps) on 16 vCPUs (AMD EPYC).", "Our DFT code, r²SCAN+rVV10 single point with band energies (12 atoms, 144 k-points, bands at 77 k-points): 14 s on 16 vCPUs (AMD EPYC).", "Our DFT code, r²SCAN+rVV10 single point with density of states (12 atoms, 98 k-points, 784-point k-mesh for the density of states): 12 s on 16 vCPUs (AMD EPYC).", "Our DFT code, r²SCAN+rVV10+SOC single point with density of states (12 atoms, 98 k-points, 784-point k-mesh for the density of states): 43 s on 16 vCPUs (AMD EPYC).", "Together these used 60 vCPU-minutes."]}}